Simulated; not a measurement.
{"what": "the N 1s, Zr 3d, Ti 2p and O 1s XPS lines at a defect", "defect": "N in place of O", "place": "1.3 Å from the electrode's outer plane at interface 2", "stack": "orthorhombic Hf₀.₅Zr₀.₅O₂ between TiN(111) electrodes with 5.6 more O per nm²", "series": ["XPS lines: N in place of O, in a stack of orthorhombic Hf₀.₅Zr₀.₅O₂ between TiN(111) electrodes with 5.6 more O per nm², by its depth", "XPS lines: Impurities in place of O at interface 2, in a stack of orthorhombic Hf₀.₅Zr₀.₅O₂ between TiN(111) electrodes with 5.6 more O per nm², by the element", "XPS lines: N in place of O at the interface, for orthorhombic Hf₀.₅Zr₀.₅O₂ between electrodes, by the electrode"], "model": "The clean cell has 374 atoms and an area of 160 Å², with sides of 15.2 and 10.5 Å. It repeats the electrode and the oxide with no vacuum, so it's a shorted capacitor with two interfaces, whose outer planes of metal are 18.1 Å apart. The electrode is 7 atomic planes of rock-salt TiN(111), ending in Ti. It's strained by +1.6% and +1.3% in the plane, to fit the oxide, which has r²SCAN's lattice. The oxide has 9 O atoms beyond its formula for each interface. Its interior is polarised across the layers, from interface 2 towards interface 1, and its planes of Hf and Zr alternate. From interface 1 to 2, its planes of 12 cations have 20, 24, 25, 24, 24, 24 and 21 O atoms before, between and after them. The oxide's first layer at interface 1 is polarised the other way, which makes a head-to-head wall about 5 Å in, with an extra O atom. The learned potential PET-MAD annealed its faces from 2200 K, with springs that kept the electrode whole and the layers from mixing. r²SCAN took the lowest of 3 such stacks, tried 14 local disturbances on it (none of the last round lowered it by over 0.06 eV), and relaxed its atoms and period. It is one model, and a real interface has many structures. The Zr atoms at the head-to-head wall can trap electrons, which then count in the charge state of a defect beside them.", "method": "XPS binding energies by ΔSCF in VASP 6.6.1, with plane waves to 420 eV and PAW potentials, in the meta-GGA r²SCAN, the meta-GGA LAK and the GGA PBEsol, each self-consistent. A binding energy is the total energy with one core electron taken from one atom, less the ground state's, with the atoms held. The valence electrons relax about the hole. The hole is spherical and has no spin, and the other core electrons are frozen, so there are no multiplets, spin–orbit splittings, satellites or widths. The structures were relaxed beforehand in our DFT code's r²SCAN. The runs have the one k-point (¼, ¼, 0), 0.2 eV of Gaussian smearing and no spin. The electron goes to the Fermi level, so the cell stays neutral. The hole's periodic images are removed by this study's own model of a Gaussian charge between grounded plates, with the oxide's calculated optical permittivity. The metal's electrons screen the hole, partly on its own atom, whose gain is counted in the bands within about 1 eV of the Fermi level. Holes are made only in the metal and within about 5.5 Å of it, since in so small a cell a further one and its images can pull the oxide's conduction band down to the Fermi level. The defect has the lowest form that a search found near its site, from starts that were built by rule or proposed by learned potentials. It's named as it was built, and its bonds show what it became. Only a few of the added and near atoms have a hole. Most near ones were picked for a bond to an added atom or for the largest change of their potential in our DFT code, so they aren't typical. The Fermi level sets its charge. Its own images are removed by that model too, with the static permittivity and a charge that is fitted to the far atoms' levels. The PAW files are Hf_sv_GW, N, O, Ti_sv and Zr_sv. Where mixing didn't settle, a run went on by direct minimisation, and any error from FEXCP is that first try's.", "known_errors": "Against measurements, this study's HSE06 values (r²SCAN's at metals) were off on average by 0.32 eV (28.4%) in 55 shifts of atoms at interfaces or defects (with the right sign in 50 of the 51 of 0.3 eV or more), 0.33 eV (12.1%) in 16 shifts between layers (with the right sign in 16 of the 16 of 0.3 eV or more) and 0.42 eV (42% of a typical shift of 1 eV) in 38 lines counted from another element's or from a metal's Fermi level. Our marks are 25% with nine right signs in ten for each of the first two groups, and 0.5 eV for the third. By those, the first misses. Without GeO₂'s values, whose miss led us to change Ge's PAW file, the first group was 0.29 eV (26.6%) off, and the first misses. 49 more measured values have no calculated one. A measured peak's assignment to a bonding is itself often inferred, and some were measured on another shell, as Ga's and Ge's 3d. Of the shifts in the first two groups, O's 12 were 0.50 eV (32.1%) off. As a test of the frozen core, HSE06's shifts between gas molecules were set against all-electron ΔSCF in PySCF: N 1s was, on average over 5 shifts, 0.07 eV (2%) off; Zr 3d was, in one shift, 0.09 eV (4%) too large; Ti 2p was, in one shift, 0.29 eV (7%) too large; O 1s was, on average over 15 shifts, 0.02 eV (1%) off. The oxide's binding energies include this model's interface dipole, and are probably too high: against 18 measurements, such stacks' barriers for electrons in our DFT code's HSE06 were 0.8 eV off on average (25%) with oxidised interfaces and 1.3 eV (42%) with stoichiometric ones, mostly too low. In r²SCAN, in two stacks on Ru, a 4 × 4 mesh of k-points lowered the metal's line by 0.12 to 0.13 eV, which can be most of a metal atom's shift, and six of the oxide's by up to 0.06 eV (6% of a shift of 1 eV). In four stacks, twice the area moved eight of the oxide's lines by −0.07 to +0.12 eV. It raised most those whose hole draws part of an electron into the oxide, as happens where the barrier is low. ", "notes": ["The oxide's first layer at interface 1 is polarised the other way, which makes a head-to-head wall about 5 Å in, with an extra O atom. The Zr atoms at the head-to-head wall can trap electrons, which then count in the charge state of a defect beside them.", "No value is given where the hole and its periodic images pull an empty level of the oxide down to the Fermi level, and so draw electrons from the metal, which sudden photoemission need not do. That is so in r²SCAN, LAK and PBEsol for Zr199 in the clean stack, Zr193 in the clean stack, Zr194 in the clean stack, O186 in the clean stack and O174 in the clean stack, and in r²SCAN for Zr339 in the clean stack, and in LAK for Zr339 with the defect.", "A hole within 3.5 Å of the metal can take much of an electron from it. Its value is then that of this well-screened state, which lies up to about 1 eV under the poorly screened one, may hold only part of the line's intensity, and doesn't count in a mean line. That is so in LAK and PBEsol for Zr339 in the clean stack, and in r²SCAN and PBEsol for Zr339 with the defect."], "conventions": "A shift is positive where the binding energy is higher, and counts from a layer's mean line in the clean stack: N 1s and Ti 2p from that of the electrode and Zr 3d and O 1s from that of the orthorhombic Hf₀.₅Zr₀.₅O₂. A mean line is that of the layer's regular inner atoms, with their mean initial state and the mean screening of up to three of them. In the oxide they are those 3 to 5.5 Å from the metal, which screens them more than it would a thick film, and so unevenly that this zero is uncertain by a few tenths of an eV. A shift's initial-state part is that of the core's Kohn–Sham level in the ground state, and its final-state part is the rest, which comes from how the hole is screened. Each binding energy is calculated as a difference from the same line in a gas, and put on an absolute scale by the measured N 1s at 405.56 eV in NH₃ (as given in Huang, J. Chem. Theory Comput., 20, 7990, 2024), Ti 2p₃/₂ at 465.4 eV in TiCl₄ (as given in Kahk, Faraday Discuss., 236, 364, 2022) and O 1s at 539.9 eV in H₂O (as given in Huang, J. Chem. Theory Comput., 20, 7990, 2024). A shift uses no measured value. Bader charges are our DFT code's, in r²SCAN, without the hole. Atoms keep their numbers in the clean stack. A depth counts from the plane that divides two layers, which an interface's own atoms can lie on either side of. Added atoms follow the last. A change is an atom's binding energy with the defect, less its own in the clean stack. Places in Å count from the defect's centre, with z across the layers.", "mean_lines_of_the_clean_stack": [{"line": "Ti 2p", "layer": "electrode", "inner_atoms": 40, "of_which_a_hole_counts_in_the_mean": 1, "shift_eV": "the zero", "Ti 2p₃/₂ binding energy from the Fermi level, eV": {"r²SCAN": 455.15, "LAK": 455.02, "PBEsol": 455.59}, "standard_deviation_of_their_initial_state_shifts_in_PBEsol_eV": 0.03}, {"line": "N 1s", "layer": "electrode", "inner_atoms": 20, "of_which_a_hole_counts_in_the_mean": 1, "shift_eV": "the zero", "N 1s binding energy from the Fermi level, eV": {"r²SCAN": 396.98, "LAK": 396.9, "PBEsol": 397.24}, "standard_deviation_of_their_initial_state_shifts_in_PBEsol_eV": 0.02}, {"line": "Zr 3d", "layer": "orthorhombic Hf₀.₅Zr₀.₅O₂", "inner_atoms": 12, "of_which_a_hole_counts_in_the_mean": 0, "shift_eV": "the zero", "standard_deviation_of_their_initial_state_shifts_in_PBEsol_eV": 0.15}, {"line": "O 1s", "layer": "orthorhombic Hf₀.₅Zr₀.₅O₂", "inner_atoms": 49, "of_which_a_hole_counts_in_the_mean": 1, "shift_eV": "the zero", "O 1s binding energy from the Fermi level, eV": {"r²SCAN": 531.78, "LAK": 531.75, "PBEsol": 531.77}, "standard_deviation_of_their_initial_state_shifts_in_PBEsol_eV": 0.37, "part of the line that is screening by the other layers, in the continuum model, eV": -0.31}], "the_same_atoms_in_the_clean_stack": [{"atom": "Zr339", "place": "2.8 Å into the orthorhombic Hf₀.₅Zr₀.₅O₂ from the electrode's outer plane at interface 2", "bonds_angstrom": {"O325": 2.063, "O328": 2.116, "O351": 2.124, "O320": 2.127, "O356": 2.214, "O366": 2.315, "O316": 2.345}, "bader_charge": 2.66, "Zr 3d binding energy from the Fermi level, less that of gaseous ZrF₄ from the vacuum, eV": {"LAK": -8.84, "PBEsol": -8.82}}, {"atom": "Ti12", "place": "in the electrode's outer plane at interface 2", "bonds_angstrom": {"N33": 2.067, "N34": 2.067, "N30": 2.076, "O351": 2.109, "O368": 2.144, "O356": 2.405}, "bader_charge": 1.79, "Ti 2p shift, eV": {"r²SCAN": -0.13, "LAK": -0.15, "PBEsol": -0.1}, "parts_of_PBEsol's_shift_eV": {"initial_state": 0.1, "final_state": -0.2}, "Ti 2p₃/₂ binding energy from the Fermi level, eV": {"r²SCAN": 455.02, "LAK": 454.87, "PBEsol": 455.5}}, {"atom": "O355", "place": "1.4 Å outside the electrode's outer plane at interface 2", "bonds_angstrom": {"Ti11": 2.178, "Ti15": 2.235, "Zr337": 2.296, "Ti10": 2.298, "Zr342": 2.346}, "bader_charge": -1.43, "O 1s shift, eV": {"r²SCAN": -0.3, "LAK": -0.27, "PBEsol": -0.27}, "parts_of_PBEsol's_shift_eV": {"initial_state": 0.28, "final_state": -0.55}, "O 1s binding energy from the Fermi level, eV": {"r²SCAN": 531.48, "LAK": 531.48, "PBEsol": 531.5}}], "with_the_defect": [{"place": "1.3 Å outside the electrode's outer plane at interface 2", "new_bonds_angstrom": {"Ti8–N375": 2.12, "Ti11–N375": 2.08, "Ti12–N375": 2.09, "Zr339–N375": 2.1}, "atoms_with_a_hole": [{"atom": "N375", "which": "added", "place": "1.3 Å outside the electrode's outer plane at interface 2", "bonds_angstrom": {"Ti11": 2.082, "Ti12": 2.09, "Zr339": 2.103, "Ti8": 2.121}, "bader_charge": -1.74, "N 1s shift, eV": {"r²SCAN": -0.3, "LAK": -0.3, "PBEsol": -0.35}, "parts_of_PBEsol's_shift_eV": {"initial_state": -0.39, "final_state": 0.04}, "N 1s binding energy from the Fermi level, eV": {"r²SCAN": 396.68, "LAK": 396.6, "PBEsol": 396.89}}, {"atom": "Zr339", "which": "bonded to the added N", "place": "2.7 Å into the orthorhombic Hf₀.₅Zr₀.₅O₂ from the electrode's outer plane at interface 2", "bonds_angstrom": {"O325": 2.082, "N375": 2.103, "O320": 2.183, "O328": 2.189, "O356": 2.24, "O366": 2.286, "O316": 2.398}, "bader_charge": 2.58, "Zr 3d binding energy from the Fermi level, less that of gaseous ZrF₄ from the vacuum, eV": {"r²SCAN": -9.26, "PBEsol": -9.19}, "its_gain_of_electrons_with_the_hole_in_r²SCAN": 0.91, "change_eV": {"PBEsol": -0.37}, "parts_of_PBEsol's_change_eV": {"initial_state": -0.44, "final_state": 0.07}}, {"atom": "Ti12", "which": "bonded to the added N", "place": "in the electrode's outer plane at interface 2", "bonds_angstrom": {"N33": 2.076, "N30": 2.08, "N375": 2.09, "N34": 2.12, "O368": 2.165, "O356": 2.406}, "bader_charge": 1.79, "Ti 2p shift, eV": {"r²SCAN": -0.12, "LAK": -0.13, "PBEsol": -0.1}, "parts_of_PBEsol's_shift_eV": {"initial_state": 0.05, "final_state": -0.15}, "Ti 2p₃/₂ binding energy from the Fermi level, eV": {"r²SCAN": 455.03, "LAK": 454.89, "PBEsol": 455.49}, "change_eV": {"r²SCAN": 0.01, "LAK": 0.02, "PBEsol": 0.0}, "parts_of_PBEsol's_change_eV": {"initial_state": -0.05, "final_state": 0.05}}, {"atom": "O355", "which": "3.0 Å from the defect's centre", "place": "1.4 Å outside the electrode's outer plane at interface 2", "bonds_angstrom": {"Ti11": 2.198, "Ti15": 2.223, "Ti10": 2.273, "Zr337": 2.299, "Zr342": 2.365}, "bader_charge": -1.43, "O 1s shift, eV": {"r²SCAN": -0.39, "LAK": -0.36, "PBEsol": -0.35}, "parts_of_PBEsol's_shift_eV": {"initial_state": 0.21, "final_state": -0.56}, "O 1s binding energy from the Fermi level, eV": {"r²SCAN": 531.39, "LAK": 531.39, "PBEsol": 531.42}, "change_eV": {"r²SCAN": -0.09, "LAK": -0.08, "PBEsol": -0.09}, "parts_of_PBEsol's_change_eV": {"initial_state": -0.07, "final_state": -0.02}}], "near_atoms_angstrom": {"N375": [0.0, 0.0, 0.0], "Ti11": [-0.02, -1.68, 1.22], "Ti12": [1.46, 0.77, 1.28], "Zr339": [-0.06, 1.55, -1.42], "Ti8": [-1.48, 0.8, 1.29], "O325": [-1.63, 0.56, -2.35], "O316": [1.03, -0.11, -2.76], "N30": [-0.01, 1.71, 2.42], "O368": [2.97, -0.28, 0.14], "N33": [1.5, -0.96, 2.43], "O366": [-1.52, 2.6, -0.01], "N29": [-1.52, -0.95, 2.43], "O356": [1.31, 2.74, -0.09], "O373": [-3.03, -0.15, 0.12], "O355": [1.46, -2.67, -0.07], "O369": [-1.51, -2.71, 0.0], "Zr342": [2.41, -1.14, -1.61]}, "PBEsol's initial-state changes of the near atoms' lines, with no hole, eV": {"Ti11 2p": -0.05, "Ti12 2p": -0.05, "Zr339 3d": -0.44, "Ti8 2p": -0.04, "O325 1s": -0.07, "O316 1s": -0.09, "N30 1s": -0.04, "O368 1s": -0.06, "N33 1s": 0.0, "O366 1s": -0.03, "N29 1s": 0.02, "O356 1s": -0.04, "O373 1s": -0.04, "O355 1s": -0.07, "O369 1s": -0.06, "Zr342 3d": 0.0}}], "agreement_of_the_functionals_on_the_changes": {"margin": 0.1, "all methods": {"on_each_atom's_sign": {"agree": 0, "disagree": 0, "too_close_to_tell": 2}, "on_each_pair's_order": {"agree": 0, "disagree": 0, "too_close_to_tell": 1}}, "r²SCAN against PBEsol": {"on_each_atom's_sign": {"agree": 0, "disagree": 0, "too_close_to_tell": 2}, "on_each_pair's_order": {"agree": 0, "disagree": 0, "too_close_to_tell": 1}, "mean_difference": 0.005, "mean_absolute_difference_as_percent_of_the_mean_size": null, "mean_absolute_difference_in_changes_between_atoms_as_percent_of_their_mean_size": null}, "LAK against PBEsol": {"on_each_atom's_sign": {"agree": 0, "disagree": 0, "too_close_to_tell": 2}, "on_each_pair's_order": {"agree": 0, "disagree": 0, "too_close_to_tell": 1}, "mean_difference": 0.015, "mean_absolute_difference_as_percent_of_the_mean_size": null, "mean_absolute_difference_in_changes_between_atoms_as_percent_of_their_mean_size": null}}, "median minutes for one hole on 32 CPUs, with each functional starting from the last one's orbitals": {"PBEsol": 23.0, "r²SCAN": 23.5, "LAK": 21.6}, "run_times": ["single points of the ground state in VASP, in PBEsol, then r²SCAN, then LAK, 2 runs (374 atoms): 4,543 to 7,733 s each on 32 vCPUs (AMD EPYC).", "single points with a core hole in VASP, in PBEsol, then r²SCAN, then LAK, 15 runs (374 atoms): 2,725 to 10,112 s each on 32 vCPUs (AMD EPYC, Intel Xeon)."]}